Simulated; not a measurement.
{"formula": "Al3O3N", "space_group": "R-3m", "property": "point defect", "of": {"defect": "Gd on Al's site", "site": ["Al", "6c", 0, 0, 0.3675]}, "method": {"name": "r²SCAN supercell at one k-point, searched from several starting structures in PBEsol, relaxed in VASP, given its energies by single points in our DFT code, corrected for its size, and set against HSE06's band edges, with the 4f electrons of Gd held in the core, as many as Gd³⁺ has, but only in VASP", "program": "VASP 6.6.1 for the supercells' structures, with our DFT code for their energies, our DFT code for the band edges and the permittivity, and pydefect 0.10.1 for the correction", "known_error": "This sort of defect wasn't checked systematically, but donors' levels deeper than 0.1 eV were 0.4 eV from measured ones on average, and anion vacancies' 0.6 eV; any level at which the 4f shell of Gd gains or loses an electron is missing, and so is any charge that needs one, and localised holes were up to 0.8 eV too deep; formation energies were 0.5 eV off for Schottky and Frenkel pairs, nearly all in halides, and a like calculation of neutral oxygen vacancies was 0.8 eV off. All those tests but the oxygen vacancies' had VASP's energies for the supercells, and not our DFT code's. The cells weren't relaxed again in our DFT code, which would usually change the energies only slightly. A capture's relaxation and emission peak are more sensitive to that."}, "notes": ["An electron that might trap itself beside it wasn't sought. Only the nearest neighbours are listed, so longer bonds may be left out. HSE06 often makes so wide a gap too narrow, by a few tenths of an eV or, in the widest, by over 2 eV, so levels may lie further from one edge or both than is given, and one just inside the true gap may be missed. The edges' error also passes into the formation energies of charged states, and of those with a shallow or localised carrier.", "The remaining notes are on the crystal's structure and ground state.", "The gap in r²SCAN is typically 20 to 30% too narrow, by our tests."], "caution": "Some of these results are doubtful; see the notes after them.", "structure": {"cell": {"a": 5.617, "c": 13.954}, "sites": [["Al", "3a", 0, 0, 0], ["Al", "6c", 0, 0, 0.3675], ["Al", "9d", 0.5, 0, 0.5], ["O", "18h", 0.1579, 0.8421, 0.0826], ["N", "6c", 0, 0, 0.2376]], "relaxed_in": "r²SCAN", "starting_structure": "a calculated one from the Materials Project"}, "values": {"host_band_gap_eV": 5.85, "stable_charges": [1, 0], "transition_levels": [{"charges": "+1/0", "above_valence_band_eV": 1.07, "below_conduction_band_eV": 4.79, "kind": "hole localised at the defect"}], "formation_energy_with_fermi_level_at_valence_band_top_eV": {"+1": 1.35, "0": 2.42, "-1": 8.86}, "formation_energy_with_fermi_level_in_mid_gap_eV": 2.42, "growth_for_these_energies": {"favours_the_defect": "most", "chemical_potentials_from_elements_at_0_K_eV": {"Gd": -1.51, "Al": -0.1}, "in_equilibrium_with": ["the phases into which the crystal would decompose, in its place", "solid Al₂O₃ from the Materials Project", "solid Gd₃Al₅O₁₂ from the Materials Project"]}, "unpaired_electrons_outside_4f_shells": {"+1": 1, "0": 0}, "capture_of_a_carrier": {"charge_before": 1, "captures": "electron", "zero_phonon_line_eV": 4.79, "relaxation_energy_eV": 1.32, "mean_phonon_energy_meV": 78, "huang_rhys_factor": 16.9, "classical_barrier_to_nonradiative_capture_eV": 2.26, "emission_peak_if_radiative_eV": 3.46, "emission_width_at_300_K_eV": 0.8}}, "ground_state": {"method": "r²SCAN", "program": "our DFT code", "energy_above_hull_meV_per_atom": 57, "magnetic_order": "none"}, "notes_on_the_results": {"notes": ["Charges from +2 to −2 were calculated, in a supercell of 84 atoms whose images lie 9.8 Å apart. There, at one mean-value k-point, away from Γ, VASP relaxed 18 defect structures with PBEsol, and then, with r²SCAN, the best at each charge that the defect held. A relaxation stops, often at its first step in the second functional, once it is predicted to gain under 4 meV more in the first or 8 meV in the second, and that gain is counted. One that runs out of steps may have up to 50 meV left. The size correction (after Kumagai and Oba) uses a static permittivity of 9.6 to 10.2 by axis. Of three sites it is on the one that is lowest at a charge of 0, by 0.52 and 1.98 eV in PBEsol. Its other charges were started only there, and on another site its levels may differ.", "Aligned by the mean electrostatic potential, HSE06's valence-band top lies 0.78 eV below r²SCAN's, and its conduction-band bottom 0.06 eV above r²SCAN's, whose gap is 5.01 eV with the supercell's settings. Unless it is said below, a deep level stays put while those edges move, so its depth changes by that edge's shift.", "The formation energies and levels are from single points in our DFT code with r²SCAN, at the same k-point, on the structures that VASP relaxed: the perfect cell's and the defect's at charges of 0, −1 and −2. The elements' energies are our DFT code's too, as the chemical potentials are. The structures, the spins, the orbitals that decide which states count, the trapped hole's binding and the relaxation that follows a capture are VASP's. So are r²SCAN's own gap and band edges above, and the energy by which the perfect crystal traps a carrier, which therefore compares only roughly with the energies here. In our DFT code, Gd's seven 4f electrons are in the valence, with their spins parallel to any others.", "At the level (+1/0) the hole is localised on a single N (one with 4 Al neighbours). Its energy is taken from the orbital that it empties, in the distorted cell with that orbital filled, since r²SCAN would spread it out, and moves with the valence-band top from r²SCAN to HSE06.", "At a charge of 0, it has 1 N at 2.09 Å and 3 O at 2.12 Å, where Al had 1 N at 1.81 Å and 3 O at 1.84 Å. At a charge of +1 the defect has the localised hole. 65% of its orbital is on one N, with 8% on one O nearby. The N's 4 bonds to Al, of 1.79 to 1.91 Å, lengthen by between 0.05 and 0.18 Å.", "These energies put the crystal 57 meV per atom above its competing phases of other formulas, so it is taken as level with them, which narrows the chemical potentials' range or fixes them.", "At a charge of +1 the defect can capture an electron from the conduction-band bottom, which frees 4.79 eV. The atoms then move, by 1.6 amu^½ Å in mass-weighted distance, and give 1.32 eV to phonons, so the emission peaks at 3.46 eV. Of that relaxation, 0.42 eV is the correction for the cell's size, mostly for the ions' polarisation beyond it. The motion and its forces are only those within the cell. By the forces that set off that motion, the phonons' mean energy is 78 meV, and so the Huang–Rhys factor is 17. That makes the band 0.76 eV wide at half its height in the cold, and 0.80 eV at 300 K. The two states' parabolas cross 2.3 eV up, which is the classical barrier to capture without light. Any error in HSE06's gap passes into these energies. Stiff modes rule the phonons' mean energy, so the Huang–Rhys factor is a lower bound. This isn't the light of a transition within Gd's own d or f shells, which wasn't calculated. In our tests in GaN, this method's emission peaks were 0.15 to 0.9 eV too low.", "In VASP the 4f electrons of Gd are held in the core, so any band edge, level or trapping that they would bring is left out.", "By this method a hole also traps itself in the perfect crystal, by 0.80 eV, so no more than the rest of its depth binds it to the defect.", "With the Fermi level at the valence-band top, the formation energy is 15.30 eV at a charge of −2. By these runs that charge is never stable, and in a larger cell the defect may not keep it.", "N₂ and O₂ are taken as no richer than at 1000 K and 1 bar, and all else is at 0 K. No growth is in equilibrium with so unstable a crystal. Its own atoms' chemical potentials are on average 0.06 eV higher than those that are used, and one element's may be many times that, which would shift the formation energies, but not the levels. The supercell's shape and volume were held, and the strain around this Gd reaches its images, so the formation energies may be too high or too low.", "Another form of this crystal is 4 meV per atom lower, so this one may be unstable to a distortion that this supercell can't hold."]}, "run_times": {"this_property": ["Our DFT code, r²SCAN single point (14 atoms, 4×4×4 k-mesh): 5 s on 4 vCPUs (AMD EPYC).", "Our DFT code, HSE06 single point (14 atoms, 50 k-points): 9 s on 16 vCPUs (AMD EPYC).", "Our DFT code, r²SCAN single point with band energies (14 atoms, 5×5×5 k-mesh, bands at 4 k-points): 9 s on 4 vCPUs (AMD EPYC).", "Our DFT code, r²SCAN DFPT Γ-point phonons, permittivity and Born charges with their ground state (14 atoms, 4×4×4 k-mesh, further k-points of its own for the field's response): 13 s on 16 vCPUs (AMD EPYC).", "pydefect, finite-size charge corrections, 21 runs: 2 to 11 s each on 4 vCPUs, summing to 2.0 min.", "Our DFT code, r²SCAN single point, 4 runs (84 atoms, 1 k-point): from 16 s to 42 s (spin-polarised) on 4 vCPUs (Intel Xeon), summing to 2.3 min.", "Its runs, timed or not, include those on the perfect crystal, and any on an element, but not those behind its hull of competing phases."]}}